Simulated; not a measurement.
{"formula": "KTcBrCl6", "space_group": "C2", "property": "refractive index and optical absorption", "method": {"name": "r²SCAN+rVV10 by independent particles, moved to HSE06's gap, without excitons, local fields, phonons or spin–orbit coupling", "program": "dft", "known_error": "We have no test on magnets, and in our tests on 54 other crystals with direct gaps over 1.2 eV, it missed the refractive index measured below the gap by 3% on average."}, "notes": ["In a magnet one shift for all transitions is crude, and those within an ion's own shell, which colour many such crystals, are missing.", "The onsets share the error of HSE06's gap. In our one test on a magnet of a 4d or 5d metal HSE06's gap was about 2 eV wider than the measured one, and in 44 magnetic insulators of 3d metals it missed by 0.7 eV on average.", "The remaining notes are on the crystal's structure and ground state.", "Without a U, the gap in r²SCAN+rVV10 of a compound with moments on an open d shell can be several times too narrow.", "r²SCAN+rVV10 can choose the wrong magnetic order, or give one to a crystal that really has none."], "caution": "The crystal's structure or ground state is in some doubt; see the notes after the results.", "values": {"refractive_index_at_long_wavelengths": 1.95, "electronic_permittivity": 3.8, "refractive_index_at_589_nm": 2.06, "refractive_index_at_589_nm_by_polarisation": {"along b": 1.84, "along c": 1.89, "perpendicular to the bc plane": 2.39}, "birefringence_at_long_wavelengths": 0.443, "birefringence_at_589_nm": 0.548, "abbe_number": 10, "onset_of_direct_absorption_at_1_per_μm_eV": 2.9, "onset_above_band_gap_eV": 0.01, "onset_of_direct_absorption_at_10_per_μm_eV": 3.73, "direct_absorption_at_589_nm_per_μm": 0, "efficiency_of_an_ideal_solar_cell_0.5_μm_thick_by_direct_absorption_percent": 5.4}, "structure": {"cell": {"a": 7.74, "b": 13.142, "c": 5.919, "beta": 116.23}, "sites": [["K", "2a", 0, 0, 0], ["Tc", "2a", 0, 0.6587, 0], ["Br", "2b", 0, 0.293, 0.5], ["Cl", "4c", 0.1557, 0.7974, 0.3067], ["Cl", "4c", 0.1826, 0.5383, 0.2887], ["Cl", "4c", 0.2326, 0.6787, 0.8559]], "relaxed_in": "r²SCAN+rVV10", "starting_structure": "a calculated one from the Alexandria database"}, "ground_state": {"method": "r²SCAN+rVV10", "program": "dft", "energy_above_hull_meV_per_atom": 72, "magnetic_order": "antiferromagnetic"}, "notes_on_the_results": {"notes": ["Every transition is moved up by 1.12 eV, which makes the least direct gap 2.90 eV, as in HSE06. That is also its band gap, to within 0.02 eV.", "The transition across r²SCAN+rVV10's least direct gap is forbidden or nearly so: its Kane energy 2|p|²/m is under 0.01 eV. The first transition at that point whose mean Kane energy is 1 eV or more lies 2.47 eV higher.", "Some polarisation reaches 1 per μm at 2.90 eV, and at 3.10 eV all of them do, a spread of 0.20 eV. The first polarisation lies at 50° from c and the last along b, 90° apart. In between, the strongest absorption falls back to 0.82 per μm, at 3.08 eV.", "Up to 10 eV, the mean ε₂, smoothed by 0.1 eV, has peaks of 4.8 at 4.4 eV, 3.2 at 6.0 eV, 3.1 at 6.8 eV and 2.5 at 7.7 eV.", "Sunlight (AM1.5G) offers 2.5 mA/cm² above the band gap of 2.89 eV, of which a film 500 nm thick on a mirror, with no reflection at its front, absorbs 2.3. With only the radiative loss of a perfect absorber with that gap, a film's efficiency would be 5.4%.", "The remaining notes are on the crystal's structure and ground state.", "Started from a learned potential's guess instead, DFT relaxes the crystal into another form, with space group C2 and 31.49 Å³ per atom, which is 6 meV per atom lower, and which the energy above the hull doesn't count."]}, "run_times": {"this_property": ["HSE06 single point with band energies (18 atoms, 18 k-points, bands at 6 k-points, spin-polarised): 1.8 min on 16 vCPUs (Intel Xeon).", "r²SCAN+rVV10 single point with independent-particle optics (18 atoms, 81 k-points, 178 bands, k·p interpolation between the k-points, spin-polarised): 3.4 min on 16 vCPUs (Intel Xeon).", "r²SCAN+rVV10 single point with independent-particle optics (18 atoms, 81 k-points, 1 k-point for the optics, 44 empty bands, spin-polarised): 75 s on 16 vCPUs (Intel Xeon).", "Together these used 1.7 vCPU-hours."]}}